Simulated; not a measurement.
{"series": "Guests put into the same voids of amorphous Ta₅₀C₂₅N₂₅, in which only the guest changes", "guest": "Li", "host": "amorphous Ta₅₀C₂₅N₂₅", "what": "One extra Li atom, put in turn into each cell's roomiest void and the roomiest that lies 4.5 Å or more from that, and the lowest way that was found out of the place in which it comes to rest. That can be the site of a host atom, which it has pushed away. These are single hops, often uphill or with neighbours moving too, and not a path across the film.", "method": "Plane-wave PAW DFT in our DFT code, in neutral cells at the host's own lattice, with a Gaussian smearing of 0.1 eV and no vibrational terms. r²SCAN relaxed the atoms to about 0.025 eV/Å, and ran climbing-image elastic bands to 0.06, at the one k-point (¼, ¼, ¼) and without the program's default test that a top has only one unstable direction. Its energies are single points with a search for lower electronic states, on a shifted 2×2×2 mesh, with a smooth cutoff centred on 510 eV, and are extrapolated to no smearing. PBEsol and RPBE have the same structures, scaled to the host's volume in that functional, with no relaxation or search of their own, so a very low barrier can come out negative. They start from r²SCAN's state, or for a foreign guest from V to Ni afresh, with a moment on it.", "search": "The learned potential PET-MAD-S 1.6 let the guest fall, up to six times, to any lower state that it found within 2 Å or behind a barrier under 0.3 eV. It then pulled it in up to 16 directions until it rested in a well 2 Å or more away, and relaxed up to six of those paths. r²SCAN ran up to four of the lowest. From r²SCAN's start, another learned potential then made bands to up to 32 points around the guest, and r²SCAN ran up to three of the lowest. Where r²SCAN met a lower start, both searches proposed again from there, for up to six rounds in all. r²SCAN's lowest band from the last start that moves the guest 1.8 Å or more is given, with any that ends in a well preferred. In 2 of the voids a like guest's result pointed to a much lower path or site, so its path, or its whole structure with this guest in its place, was tried too, with more rounds from any lower start. ", "definitions": "The solution energy is the cell's with the guest, less the host's and that of an atom of the guest's element. Where the host relaxed to a lower state once the guest was taken out, that state is the reference (host_settled_by_eV). The barrier is the path's top over its start, and the top over the element is the sum of those two. Any settling of the glass along the path counts in its top and end. An element's reference is its crystal, relaxed in each functional: body-centred cubic Li. A rate is (kT/h) exp(−barrier/kT), with that prefactor assumed, for a guest that is already at the start. It ignores the hop back, and so is no rate of diffusion. Neighbours lie within 0.45 Å of the sum of the two covalent radii. Charges and volumes are Bader's, and are null where the program warned of unstable basins at or beside the guest, and for Be, whose charges proved erratic. Moments are Hirshfeld's, and in a host that is otherwise no magnet a small one on the cell alone may be an artefact. atoms_near lists those within 3.6 Å of the guest, by their x, y and z from it in Å. band is at the one k-point, and gives each image's distance of the guest from its start in Å, and its energy in eV. Of the other bands, an unfinished one was usually stopped as too high, so its top is no saddle, and one to no well ends under 0.05 eV below its top. band's_warnings are the program's own codes. estimated_change_at_a_relaxed_volume_eV comes from the pressures and the bulk modulus, and isn't included in any value.", "lab_check": "This missed its check. It rests on three loose measurements of Cu's activation energy, with a mark of 25% on average. The last probably includes the energy of solution, and our mean top over the element is 58% under it. We found no value that we could use for amorphous Ta–N, Ta–Si–N, Ti–Si–N, W–N or a carbide. In 32 scored cases in metallic glasses the same barrier was on average 53% off, and too low in all. So these single hops' barriers and rates shouldn't be taken for those of long-range diffusion. No solution energy was checked.", "known_errors": "Sites differ, so in nitrides and carbides a case's mean solution energy has a standard error of about 0.24 eV (34% of its typical size), and its mean barrier one of 0.23 eV (18%). In other hosts those are 0.16 eV (26%) and 0.18 eV (16%). A missed path leaves a barrier too high, and a missed site leaves a solution energy too high and usually its barrier too low. A settling of the glass that no run exposed counts as binding, and leaves a solution energy too low. The later rounds of the search lowered the first round's top by over 0.1 eV in 161 of 791 voids. In 5% of hops the motion across the top is chiefly the host's, so the barrier of the guest's own step may differ. In 15 cases, a search twice as hard from another seed moved 90 solution energies by a mean of 0.24 eV (31% of their mean size): 22 down and 14 up by over 0.1 eV, and at worst by 2.0. It moved 88 barriers by a mean of 0.29 eV (22% of their mean size): 22 down and 24 up by over 0.1 eV, and at worst by 2.5. It moved those 15 cases' mean barriers by a mean of 0.16 eV (12% of their mean size). Going from the one k-point to the mesh moved 1309 barriers of voids and vacancies by a mean of 0.05 eV (5% of their mean size), and a 3×3×3 mesh then moved 16 voids' barriers by a mean of 0.02 eV (1% of their mean size). VASP's r²SCAN, on the same structures, differed from 23 barriers by a mean of 0.005 eV (0.5% of their mean size). The test of a top's order left 13 voids' barriers unchanged, 12 of them in metallic glasses. Three more, in trial cells of nitrides, gave no comparison, as the repeat found a lower start. No larger cell was tried.", "the_host": {"cells": "3 periodic cells with no surface, chosen from four or five for a low energy and no strong Bragg peak, though so small a cell can be partly ordered or demixed. Learned potentials quenched them from the melt (NEP89, under 1 GPa, at about 800 K/ps; PET-MAD-S 1.6 at about 400 K/ps), with springs to keep hot anions from pairing. The learned PET-MAD-S 1.6 annealed each briefly and kept whichever of 370 or more local disturbances, swaps of unlike atoms among them, lowered it, and r²SCAN relaxed it to about zero stress. Such a glass can still settle further, and a deposited film can be more porous, less pure or crystalline.", "atoms_in_a_cell": {"C": 28, "N": 28, "Ta": 56}, "in_r²SCAN_without_spin": {"density_g_cm3": 13.26, "one_cell's_rough_bulk_modulus_GPa": 240, "states_at_the_Fermi_level_per_eV_and_atom": 0.29, "mean_Bader_charges_e": {"C": -1.75, "N": -1.7, "Ta": 1.73}}}, "over_the_voids": {"solution_energy_eV": {"count": 6, "mean": {"PBEsol": -0.69, "RPBE": -0.44}, "r²SCAN's_range": [-0.91], "r²SCAN's_standard_error": 0.15, "methods'_agreement_beyond_0.05_eV": {"on_each_member's_sign": {"agree": 6, "disagree": 0}, "on_each_pair's_order": {"agree": 10, "disagree": 3, "too_close_to_tell": 2}}}, "barrier_eV": {"count": 6, "mean": {"r²SCAN": 1.69, "PBEsol": 1.64, "RPBE": 1.57}, "r²SCAN's_range": [0.95, 2.24], "r²SCAN's_standard_error": 0.22, "methods'_agreement_beyond_0.05_eV": {"on_each_member's_sign": {"agree": 6, "disagree": 0}, "on_each_pair's_order": {"agree": 13, "disagree": 2}}}, "top_over_the_element_eV": {"count": 6, "mean": {"r²SCAN": 1.16, "PBEsol": 0.94, "RPBE": 1.13}, "r²SCAN's_range": [0.41], "r²SCAN's_standard_error": 0.22, "methods'_agreement_beyond_0.05_eV": {"on_each_member's_sign": {"agree": 6, "disagree": 0}, "on_each_pair's_order": {"agree": 8, "disagree": 0, "too_close_to_tell": 7}}}}, "voids": [{"cell": 1, "solution_energy_eV": {"r²SCAN": -0.54, "PBEsol": -0.75, "RPBE": -0.45}, "barrier_eV": {"r²SCAN": 0.95, "PBEsol": 0.86, "RPBE": 0.86}, "top_over_the_element_eV": {"r²SCAN": 0.41, "PBEsol": 0.11, "RPBE": 0.41}, "end_over_start_eV": {"r²SCAN": 0.89, "PBEsol": 0.86, "RPBE": 0.86}, "log10_of_the_hop's_rate_per_s": {"100 °C": {"r²SCAN": 0.1, "PBEsol": 1.3, "RPBE": 1.2, "spread": 1.2}, "400 °C": {"r²SCAN": 6.1, "PBEsol": 6.7, "RPBE": 6.7, "spread": 0.6}}, "in_r²SCAN": {"start's_distance_from_the_void_Å": 0.2, "at_the_start": {"neighbours": {"C": {"count": 1, "shortest_Å": 2.15, "mean_Å": 2.15}, "N": {"count": 3, "shortest_Å": 2.07, "mean_Å": 2.19}, "Ta": {"count": 8, "shortest_Å": 2.68, "mean_Å": 2.86}}, "charge_e": 0.85, "volume_Å³": 2.9, "moment_μB": 0.0, "atoms_near": "N -1.59 0.84 1.03; C 1.17 -1.06 1.46; N -0.58 0.63 -1.97; N -1.15 -1.83 -0.88; Ta 0.72 -1.15 -2.31; Ta -1.92 1.65 -0.97; C 2.14 0.37 -1.65; Ta -0.71 -0.25 2.69; Ta 2.73 -0.98 0.01; Ta 1.16 2.27 -1.39; Ta -2.67 -0.98 0.57; Ta -0.02 -2.79 1.00; Ta -0.52 2.60 1.47; N 1.97 -2.40 -1.24; C -1.70 -2.09 2.17"}, "host_atoms_displaced_over_1_Å_at_the_start": {}, "rise_in_the_cell's_pressure_on_insertion_GPa": 0.41, "estimated_change_at_a_relaxed_volume_eV": {"solution_energy": 0.0, "barrier": 0.0}, "at_the_top": {"neighbours": {"C": {"count": 2, "shortest_Å": 1.96, "mean_Å": 2.16}, "Ta": {"count": 7, "shortest_Å": 2.58, "mean_Å": 2.89}}, "charge_e": 0.84, "volume_Å³": 3.1, "moment_μB": 0.0}, "moving_most_across_the_top": "the guest", "at_the_end": {"neighbours": {"C": {"count": 2, "shortest_Å": 1.99, "mean_Å": 2.07}, "N": {"count": 1, "shortest_Å": 2.41, "mean_Å": 2.41}, "Ta": {"count": 6, "shortest_Å": 2.61, "mean_Å": 2.74}}, "charge_e": 0.84, "volume_Å³": 3.0, "moment_μB": 0.0}, "jump_Å": 1.94, "neighbours_left_behind": 7, "other_atoms_that_moved_over_1_Å": [], "band": [[0.0, 0.0], [0.0, 0.09], [0.0, 0.2], [0.0, 0.29], [0.1, 0.34], [0.2, 0.37], [0.6, 0.59], [1.0, 0.84], [1.5, 0.99], [1.8, 0.96], [1.9, 0.93]], "other_bands'_tops_eV": ["1.66", "1.77", "1.05 (to no well)", "1.23 (unfinished)", "2.91 (unfinished)", "2.99 (unfinished)"], "moved_with_spin": false, "rise_in_the_cell's_pressure_from_start_to_top_GPa": -0.02}}, {"cell": 1, "solution_energy_eV": {"PBEsol": -1.14, "RPBE": -0.56}, "barrier_eV": {"r²SCAN": 2.24, "PBEsol": 2.07, "RPBE": 2.02}, "top_over_the_element_eV": {"PBEsol": 0.94, "RPBE": 1.46}, "end_over_start_eV": {"r²SCAN": 2.15, "PBEsol": 1.74, "RPBE": 1.73}, "log10_of_the_hop's_rate_per_s": {"100 °C": {"r²SCAN": -17.4, "PBEsol": -15.1, "RPBE": -14.4, "spread": 3.0}, "400 °C": {"r²SCAN": -3.6, "PBEsol": -2.4, "RPBE": -2.0, "spread": 1.6}}, "in_r²SCAN": {"start's_distance_from_the_void_Å": 0.5, "at_the_start": {"neighbours": {"C": {"count": 1, "shortest_Å": 2.02, "mean_Å": 2.02}, "N": {"count": 3, "shortest_Å": 1.95, "mean_Å": 2.09}, "Ta": {"count": 10, "shortest_Å": 2.7, "mean_Å": 2.93}}, "charge_e": 0.85, "volume_Å³": 2.6, "moment_μB": 0.0}, "host_atoms_displaced_over_1_Å_at_the_start": {"N": 1, "Ta": 1}, "rise_in_the_cell's_pressure_on_insertion_GPa": -0.72, "estimated_change_at_a_relaxed_volume_eV": {"solution_energy": -0.01, "barrier": 0.01}, "at_the_top": {"neighbours": {"N": {"count": 3, "shortest_Å": 1.84, "mean_Å": 2.0}, "Ta": {"count": 7, "shortest_Å": 2.37, "mean_Å": 2.91}}, "charge_e": 0.83, "volume_Å³": 2.7, "moment_μB": 0.0, "atoms_near": "N 1.70 0.69 0.02; N -0.32 -1.56 0.93; N -0.85 2.14 0.13; Ta -0.51 1.30 -1.92; Ta 1.25 -0.60 2.01; Ta -2.20 -1.25 0.12; Ta 1.34 2.52 0.70; N 1.14 0.21 -2.81; N 0.37 -2.65 -1.60; C 2.76 -1.54 0.63; Ta 1.33 -2.95 0.24; N -0.44 0.64 3.19; Ta -1.21 2.33 2.13; Ta -0.04 -1.47 -3.09; Ta 2.52 1.47 -1.93; Ta -3.02 1.84 -0.27; C 1.24 3.05 -1.39"}, "moving_most_across_the_top": "the guest", "at_the_end": {"neighbours": {"C": {"count": 1, "shortest_Å": 2.36, "mean_Å": 2.36}, "N": {"count": 4, "shortest_Å": 1.98, "mean_Å": 2.09}, "Ta": {"count": 7, "shortest_Å": 2.58, "mean_Å": 2.74}}, "charge_e": 0.84, "volume_Å³": 2.6, "moment_μB": 0.0}, "jump_Å": 3.55, "neighbours_left_behind": 9, "other_atoms_that_moved_over_1_Å": [], "band": [[0.0, 0.0], [0.1, 0.57], [0.3, 0.64], [0.3, 0.61], [0.4, 0.87], [0.8, 0.87], [1.9, 2.34], [3.0, 2.09], [3.6, 1.66], [3.5, 1.67], [3.5, 2.16]], "band's_warnings": ["neb_end_point"], "other_bands'_tops_eV": ["2.40", "2.85 (unfinished)", "2.86 (unfinished)", "3.00 (unfinished)", "3.13 (unfinished)", "3.21 (unfinished)"], "moved_with_spin": false, "rise_in_the_cell's_pressure_from_start_to_top_GPa": 0.49}}, {"cell": 2, "end_over_start_eV": {"PBEsol": 1.96, "RPBE": 1.68}, "log10_of_the_hop's_rate_per_s": {"100 °C": {"r²SCAN": -16.3, "PBEsol": -18.9, "RPBE": -15.2, "spread": 3.7}, "400 °C": {"r²SCAN": -3.0, "PBEsol": -4.5, "RPBE": -2.4, "spread": 2.1}}, "in_r²SCAN": {"start's_distance_from_the_void_Å": 0.5, "at_the_start": {"neighbours": {"C": {"count": 2, "shortest_Å": 2.08, "mean_Å": 2.16}, "N": {"count": 2, "shortest_Å": 1.92, "mean_Å": 2.06}, "Ta": {"count": 9, "shortest_Å": 2.61, "mean_Å": 2.9}}, "charge_e": 0.85, "volume_Å³": 2.7, "moment_μB": 0.0}, "host_atoms_displaced_over_1_Å_at_the_start": {}, "rise_in_the_cell's_pressure_on_insertion_GPa": 1.27, "estimated_change_at_a_relaxed_volume_eV": {"solution_energy": 0.02, "barrier": -0.06}, "at_the_top": {"neighbours": {"C": {"count": 1, "shortest_Å": 2.26, "mean_Å": 2.26}, "N": {"count": 1, "shortest_Å": 1.97, "mean_Å": 1.97}, "Ta": {"count": 4, "shortest_Å": 2.45, "mean_Å": 2.62}}, "charge_e": 0.85, "volume_Å³": 3.2, "moment_μB": 0.0}, "moving_most_across_the_top": "the guest", "at_the_end": {"neighbours": {"C": {"count": 1, "shortest_Å": 2.04, "mean_Å": 2.04}, "N": {"count": 2, "shortest_Å": 2.0, "mean_Å": 2.2}, "Ta": {"count": 8, "shortest_Å": 2.54, "mean_Å": 2.82}}, "charge_e": 0.83, "volume_Å³": 3.0, "moment_μB": 0.0}, "jump_Å": 2.93, "neighbours_left_behind": 9, "other_atoms_that_moved_over_1_Å": ["Ta 1.2"], "band": [[0.0, 0.0], [0.1, 0.11], [0.1, 0.42], [0.2, 0.75], [0.5, 1.03], [1.2, 1.5], [1.6, 1.89], [2.1, 2.07], [2.5, 1.89], [2.9, 1.68]], "other_bands'_tops_eV": ["2.07", "2.29", "2.29", "2.43 (unfinished)"], "moved_with_spin": false, "rise_in_the_cell's_pressure_from_start_to_top_GPa": 1.58}}, {"cell": 2, "solution_energy_eV": {"PBEsol": 0.09, "RPBE": 0.22}, "barrier_eV": {"PBEsol": 1.47, "RPBE": 1.23}, "top_over_the_element_eV": {"PBEsol": 1.56, "RPBE": 1.44}, "log10_of_the_hop's_rate_per_s": {"100 °C": {"r²SCAN": -4.8, "PBEsol": -7.0, "RPBE": -3.7, "spread": 3.3}, "400 °C": {"r²SCAN": 3.3, "PBEsol": 2.1, "RPBE": 4.0, "spread": 1.9}}, "in_r²SCAN": {"start's_distance_from_the_void_Å": 0.1, "at_the_start": {"neighbours": {"N": {"count": 2, "shortest_Å": 1.99, "mean_Å": 2.18}, "Ta": {"count": 8, "shortest_Å": 2.57, "mean_Å": 2.86}}, "charge_e": 0.83, "volume_Å³": 2.9, "moment_μB": 0.0}, "host_atoms_displaced_over_1_Å_at_the_start": {}, "rise_in_the_cell's_pressure_on_insertion_GPa": 0.92, "estimated_change_at_a_relaxed_volume_eV": {"solution_energy": 0.02, "barrier": -0.02}, "at_the_top": {"neighbours": {"C": {"count": 2, "shortest_Å": 2.02, "mean_Å": 2.06}, "N": {"count": 1, "shortest_Å": 1.81, "mean_Å": 1.81}, "Ta": {"count": 7, "shortest_Å": 2.47, "mean_Å": 2.91}}, "charge_e": 0.82, "volume_Å³": 2.7, "moment_μB": 0.0}, "moving_most_across_the_top": "the guest", "at_the_end": {"neighbours": {"C": {"count": 1, "shortest_Å": 2.05, "mean_Å": 2.05}, "N": {"count": 2, "shortest_Å": 1.9, "mean_Å": 2.11}, "Ta": {"count": 8, "shortest_Å": 2.52, "mean_Å": 2.9}}, "charge_e": 0.84, "volume_Å³": 2.8, "moment_μB": 0.0}, "jump_Å": 2.05, "neighbours_left_behind": 5, "other_atoms_that_moved_over_1_Å": ["Ta 1.3"], "band": [[0.0, 0.0], [0.1, 0.09], [0.1, 0.04], [0.8, 0.63], [1.4, 1.22], [1.8, 1.06], [2.0, 0.98]], "other_bands'_tops_eV": ["1.22", "1.66 (unfinished)", "1.67 (unfinished)", "2.99 (unfinished)"], "moved_with_spin": false, "rise_in_the_cell's_pressure_from_start_to_top_GPa": 1.09}}, {"cell": 3, "doubts": ["Some of these results are doubtful; see the notes after them."], "solution_energy_eV": {"r²SCAN": -0.91, "PBEsol": -0.98, "RPBE": -0.8}, "barrier_eV": {"r²SCAN": 1.42, "PBEsol": 1.09}, "top_over_the_element_eV": {"r²SCAN": 0.51, "PBEsol": 0.11, "RPBE": 0.51}, "end_over_start_eV": {"r²SCAN": 1.02, "PBEsol": 0.66, "RPBE": 0.97}, "log10_of_the_hop's_rate_per_s": {"100 °C": {"r²SCAN": -6.3, "PBEsol": -1.8, "RPBE": -4.8, "spread": 4.5}, "400 °C": {"r²SCAN": 2.5, "PBEsol": 5.0, "RPBE": 3.3, "spread": 2.5}}, "host_settled_by_eV": {"r²SCAN": 0.38}, "in_r²SCAN": {"start's_distance_from_the_void_Å": 0.3, "at_the_start": {"neighbours": {"C": {"count": 3, "shortest_Å": 2.22, "mean_Å": 2.29}, "N": {"count": 1, "shortest_Å": 2.16, "mean_Å": 2.16}, "Ta": {"count": 10, "shortest_Å": 2.59, "mean_Å": 2.94}}, "charge_e": 0.84, "volume_Å³": 2.8, "moment_μB": 0.0}, "host_atoms_displaced_over_1_Å_at_the_start": {"N": 1}, "rise_in_the_cell's_pressure_on_insertion_GPa": 0.76, "estimated_change_at_a_relaxed_volume_eV": {"solution_energy": -0.01, "barrier": 0.01}, "at_the_top": {"neighbours": {"C": {"count": 2, "shortest_Å": 2.23, "mean_Å": 2.23}, "N": {"count": 1, "shortest_Å": 2.05, "mean_Å": 2.05}, "Ta": {"count": 9, "shortest_Å": 2.62, "mean_Å": 2.96}}, "charge_e": 0.85, "volume_Å³": 3.0, "moment_μB": 0.0}, "moving_most_across_the_top": "Ta, 4.0 Å from the guest", "at_the_end": {"neighbours": {"C": {"count": 1, "shortest_Å": 2.3, "mean_Å": 2.3}, "N": {"count": 3, "shortest_Å": 2.02, "mean_Å": 2.07}, "Ta": {"count": 8, "shortest_Å": 2.64, "mean_Å": 3.0}}, "charge_e": 0.86, "volume_Å³": 3.0, "moment_μB": 0.0}, "jump_Å": 2.48, "neighbours_left_behind": 9, "other_atoms_that_moved_over_1_Å": ["Ta 2.2"], "band": [[0.0, 0.0], [0.1, 0.33], [0.2, 0.75], [0.2, 1.25], [0.2, 1.45], [0.1, 1.27], [0.7, 1.37], [1.7, 1.4], [2.5, 1.11]], "other_bands'_tops_eV": ["1.45", "1.75 (unfinished)", "1.84 (unfinished)", "2.20 (unfinished)", "2.20 (unfinished)"], "moved_with_spin": false, "rise_in_the_cell's_pressure_from_start_to_top_GPa": -0.43}, "notes_on_the_results": {"doubts": ["The motion across the top is chiefly that of other atoms, so the barrier of the hopping atom's own step may differ.", "The host settled by 0.4 eV around this guest, so its cell is no longer quite the one that other guests met."]}}, {"cell": 3, "doubts": ["Some of these results are doubtful; see the notes after them."], "solution_energy_eV": {"r²SCAN": -0.57, "PBEsol": -0.72, "RPBE": -0.45}, "barrier_eV": {"r²SCAN": 2.06, "PBEsol": 1.96, "RPBE": 1.92}, "top_over_the_element_eV": {"r²SCAN": 1.49, "PBEsol": 1.24, "RPBE": 1.46}, "end_over_start_eV": {"r²SCAN": 1.21, "PBEsol": 1.25, "RPBE": 1.19}, "log10_of_the_hop's_rate_per_s": {"100 °C": {"r²SCAN": -15.0, "PBEsol": -13.6, "RPBE": -13.0, "spread": 2.0}, "400 °C": {"r²SCAN": -2.3, "PBEsol": -1.6, "RPBE": -1.2, "spread": 1.1}}, "host_settled_by_eV": {"r²SCAN": 0.38}, "in_r²SCAN": {"start's_distance_from_the_void_Å": 0.4, "at_the_start": {"neighbours": {"N": {"count": 2, "shortest_Å": 1.86, "mean_Å": 1.95}, "Ta": {"count": 8, "shortest_Å": 2.6, "mean_Å": 2.84}}, "charge_e": 0.85, "volume_Å³": 2.9, "moment_μB": 0.0}, "host_atoms_displaced_over_1_Å_at_the_start": {"N": 1}, "rise_in_the_cell's_pressure_on_insertion_GPa": 0.45, "estimated_change_at_a_relaxed_volume_eV": {"solution_energy": 0.0, "barrier": 0.0}, "at_the_top": {"neighbours": {"C": {"count": 1, "shortest_Å": 1.82, "mean_Å": 1.82}, "N": {"count": 2, "shortest_Å": 1.77, "mean_Å": 1.8}, "Ta": {"count": 5, "shortest_Å": 2.39, "mean_Å": 2.58}}, "charge_e": 0.82, "volume_Å³": 2.4, "moment_μB": 0.0}, "moving_most_across_the_top": "the guest", "at_the_end": {"neighbours": {"C": {"count": 1, "shortest_Å": 2.4, "mean_Å": 2.4}, "N": {"count": 3, "shortest_Å": 1.78, "mean_Å": 1.91}, "Ta": {"count": 7, "shortest_Å": 2.39, "mean_Å": 2.63}}, "charge_e": 0.82, "volume_Å³": 2.4, "moment_μB": 0.0}, "jump_Å": 3.63, "neighbours_left_behind": 8, "other_atoms_that_moved_over_1_Å": [], "band": [[0.0, 0.0], [0.2, 0.29], [0.3, 0.33], [0.8, 0.68], [1.6, 1.43], [2.3, 2.05], [3.1, 1.82], [3.5, 1.5], [3.6, 1.19]], "other_bands'_tops_eV": ["2.05", "2.98", "2.51 (unfinished)", "2.51 (unfinished)", "2.65 (unfinished)", "2.85 (unfinished)", "3.27 (unfinished)"], "moved_with_spin": false, "rise_in_the_cell's_pressure_from_start_to_top_GPa": 0.04}, "notes_on_the_results": {"doubts": ["The host settled by 0.4 eV around this guest, so its cell is no longer quite the one that other guests met."]}}], "run_times": ["a search for paths on the learned potential PET-MAD-S 1.6 (113 atoms): 3,419 s on 16 vCPUs (AMD EPYC).", "r²SCAN relaxations and elastic bands in our DFT code, for a guest in a void, 21 runs (113 atoms): 30 to 159 s each on one H100.", "searches for saddles and their ends with a learned potential, and not DFT, 8 runs (113 atoms): 41 to 107 s each on one shared H100.", "searches for lower electronic states, and single points in r²SCAN, PBEsol and RPBE, in our DFT code, 9 runs (112 to 113 atoms): 42 to 121 s each on one H100.", "a search for paths on the learned potential PET-MAD-S 1.6, 3 runs (113 atoms): 2,775 to 2,875 s each on 4 vCPUs (AMD EPYC).", "r²SCAN relaxation of an element's crystal in our DFT code (1 atoms): 8 s on 8 vCPUs (AMD EPYC).", "PBEsol relaxation of an element's crystal in our DFT code (1 atoms): 7 s on 8 vCPUs (AMD EPYC).", "RPBE relaxation of an element's crystal in our DFT code (1 atoms): 6 s on 8 vCPUs (AMD EPYC).", "searches for lower electronic states, and single points in r²SCAN, PBEsol and RPBE, in our DFT code, 2 runs (112 atoms): 37 to 47 s each on one H200."]}